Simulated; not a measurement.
{"formula": "Pb4Sb6S13", "space_group": "C2/m", "property": "electric field gradients and quadrupole couplings", "method": {"name": "r²SCAN+rVV10", "program": "dft", "known_error": "In our tests on 74 crystals, 83 quadrupole couplings of various elements lay typically 10% from the measured ones, and within 25% four times in five, though small ones can be far off."}, "notes": ["The gradients are for atoms at rest. Vzz is the tensor's principal value of largest size. A coupling is the size of eQVzz/h, for the isotope's tabulated quadrupole moment Q (Stone, IAEA, INDC(NDS)-0833, 2021). A site's number counts its element's sites in the structure's order.", "Spin–orbit coupling is left out, which can move the gradients at and beside Pb and Sb. In our tests it moved some heavy elements' by next to nothing, and Bi's in Bi₂Se₃ by over half.", "We haven't compared a gradient at Pb1, Pb2, Pb3 and Pb4 with measurement, so the known error doesn't cover it.", "The remaining notes are on the crystal's structure and ground state.", "Without spin–orbit coupling, a narrow gap in r²SCAN+rVV10 of a compound of Sb, Te, Hg or Tl can be too wide as well as too narrow."], "caution": "Some of these results are doubtful; see the notes after them.", "structure": {"cell": {"a": 33.232, "b": 3.926, "c": 23.794, "beta": 132.92}, "sites": [["Pb", "4i", 0.0199, 0, 0.2511], ["Pb", "4i", 0.1337, 0, 0.9894], ["Pb", "4i", 0.1659, 0, 0.4869], ["Pb", "4i", 0.1947, 0, 0.7016], ["Sb", "4i", 0.195, 0, 0.8857], ["Sb", "4i", 0.3357, 0, 0.6743], ["Sb", "4i", 0.3551, 0, 0.851], ["Sb", "4i", 0.4211, 0, 0.3118], ["Sb", "4i", 0.4396, 0, 0.5032], ["Sb", "4i", 0.4922, 0, 0.9093], ["S", "4i", 0.0516, 0, 0.4164], ["S", "4i", 0.0619, 0, 0.013], ["S", "4i", 0.0749, 0, 0.2014], ["S", "4i", 0.0792, 0, 0.6057], ["S", "4i", 0.0914, 0, 0.7786], ["S", "4i", 0.2035, 0, 0.2415], ["S", "4i", 0.2235, 0, 0.4196], ["S", "4i", 0.3065, 0, 0.8934], ["S", "4i", 0.3133, 0, 0.0527], ["S", "4i", 0.3208, 0, 0.2234], ["S", "4i", 0.34, 0, 0.4209], ["S", "4i", 0.3894, 0, 0.6371], ["S", "4i", 0.4563, 0, 0.1303]], "relaxed_in": "r²SCAN+rVV10", "starting_structure": "a calculated one from the Open Quantum Materials Database"}, "values": {"sites": {"Pb1": {"Vzz_1e21_V_per_m2": -16.4, "asymmetry": 0.18}, "Pb2": {"Vzz_1e21_V_per_m2": -9.7, "asymmetry": 0.19}, "Pb3": {"Vzz_1e21_V_per_m2": 3.81, "asymmetry": 0.84}, "Pb4": {"Vzz_1e21_V_per_m2": -10.8, "asymmetry": 0.07}, "Sb1": {"Vzz_1e21_V_per_m2": -15.2, "asymmetry": 0.34, "Vzz_axis": "at 37° to its shortest bond (to S)", "isotope": "121Sb", "quadrupole_coupling_size_MHz": 200, "highest_NQR_line_MHz": 58.8}, "Sb2": {"Vzz_1e21_V_per_m2": -18.4, "asymmetry": 0.03, "Vzz_axis": "along c", "isotope": "121Sb", "quadrupole_coupling_size_MHz": 242, "highest_NQR_line_MHz": 72.6}, "Sb3": {"Vzz_1e21_V_per_m2": -24.2, "asymmetry": 0.01, "Vzz_axis": "at 26° to its shortest bond (to S)", "isotope": "121Sb", "quadrupole_coupling_size_MHz": 317, "highest_NQR_line_MHz": 95.2}, "Sb4": {"Vzz_1e21_V_per_m2": -22.4, "asymmetry": 0.0, "Vzz_axis": "towards a neighbouring S", "isotope": "121Sb", "quadrupole_coupling_size_MHz": 294, "highest_NQR_line_MHz": 88.2}, "Sb5": {"Vzz_1e21_V_per_m2": -23.6, "asymmetry": 0.01, "Vzz_axis": "at 20° to its shortest bond (to S)", "isotope": "121Sb", "quadrupole_coupling_size_MHz": 310, "highest_NQR_line_MHz": 92.9}, "Sb6": {"Vzz_1e21_V_per_m2": -19.2, "asymmetry": 0.01, "Vzz_axis": "towards a neighbouring S", "isotope": "121Sb", "quadrupole_coupling_size_MHz": 252, "highest_NQR_line_MHz": 75.5}, "S1": {"Vzz_1e21_V_per_m2": -8.29, "asymmetry": 0.53, "isotope": "33S", "quadrupole_coupling_size_MHz": 13.9, "highest_NQR_line_MHz": 7.28}, "S2": {"Vzz_1e21_V_per_m2": -6.25, "asymmetry": 0.27, "isotope": "33S", "quadrupole_coupling_size_MHz": 10.5, "highest_NQR_line_MHz": 5.31}, "S3": {"Vzz_1e21_V_per_m2": -5.42, "asymmetry": 0.47, "isotope": "33S", "quadrupole_coupling_size_MHz": 9.09, "highest_NQR_line_MHz": 4.71}, "S4": {"Vzz_1e21_V_per_m2": -6.36, "asymmetry": 0.3, "isotope": "33S", "quadrupole_coupling_size_MHz": 10.7, "highest_NQR_line_MHz": 5.42}, "S5": {"Vzz_1e21_V_per_m2": 5.43, "asymmetry": 0.45, "isotope": "33S", "quadrupole_coupling_size_MHz": 9.12, "highest_NQR_line_MHz": 4.71}, "S6": {"Vzz_1e21_V_per_m2": -13.4, "asymmetry": 0.54, "isotope": "33S", "quadrupole_coupling_size_MHz": 22.5, "highest_NQR_line_MHz": 11.8}, "S7": {"Vzz_1e21_V_per_m2": -12.3, "asymmetry": 0.54, "isotope": "33S", "quadrupole_coupling_size_MHz": 20.6, "highest_NQR_line_MHz": 10.8}, "S8": {"Vzz_1e21_V_per_m2": 10.3, "asymmetry": 0.28, "isotope": "33S", "quadrupole_coupling_size_MHz": 17.3, "highest_NQR_line_MHz": 8.77}, "S9": {"Vzz_1e21_V_per_m2": -12.6, "asymmetry": 0.5, "isotope": "33S", "quadrupole_coupling_size_MHz": 21.2, "highest_NQR_line_MHz": 11.0}, "S10": {"Vzz_1e21_V_per_m2": 8.94, "asymmetry": 0.5, "isotope": "33S", "quadrupole_coupling_size_MHz": 15.0, "highest_NQR_line_MHz": 7.81}, "S11": {"Vzz_1e21_V_per_m2": 9.9, "asymmetry": 0.4, "isotope": "33S", "quadrupole_coupling_size_MHz": 16.6, "highest_NQR_line_MHz": 8.53}, "S12": {"Vzz_1e21_V_per_m2": 8.55, "asymmetry": 0.38, "isotope": "33S", "quadrupole_coupling_size_MHz": 14.3, "highest_NQR_line_MHz": 7.34}, "S13": {"Vzz_1e21_V_per_m2": 8.77, "asymmetry": 0.34, "isotope": "33S", "quadrupole_coupling_size_MHz": 14.7, "highest_NQR_line_MHz": 7.5}}}, "ground_state": {"method": "r²SCAN+rVV10", "program": "dft", "energy_above_hull_meV_per_atom": 7, "magnetic_order": "none"}, "notes_on_the_results": {"notes": ["By Löwdin's projections, Sb3's p orbital along the axis of Vzz holds 0.93 electrons, and the two across it 0.75 each on average; Sb4's p orbital along the axis of Vzz holds 0.88 electrons, and the two across it 0.76 each on average; Sb5's p orbital along the axis of Vzz holds 0.91 electrons, and the two across it 0.75 each on average. These counts move charge from anions to cations, so they compare only between sites with like neighbours, and to about 0.03 electron. In our tests an imbalance of under 0.2 electron followed the gradient poorly.", "Where the asymmetry is near 1, Vzz's sign and axis say little."]}, "run_times": {"this_property": ["r²SCAN+rVV10 single point with electric field gradients (46 atoms, 40 k-points): 49 s on 16 vCPUs (AMD EPYC).", "r²SCAN+rVV10 single point (46 atoms, 40 k-points): 57 s on 16 vCPUs (AMD EPYC).", "Together these used 28 vCPU-minutes."]}}